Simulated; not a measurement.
{"formula": "Ce6Si4S17", "space_group": "P-1", "property": "relaxed structure and ground state", "method": {"name": "PBE+D3", "program": "dft", "in_general": "The crystal is relaxed with density functional theory in a plane-wave PAW code, using PBE+D3, with spin. That is PBE, a GGA functional, with the D3(BJ) correction for dispersion forces. DFT starts from a learned potential's guess (PET-MAD or PET-OMat) where that lies near the starting structure, and from the starting structure too where the guess goes far. A few collinear magnetic orders are tried wherever a moment survives, and the relaxation keeps the starting symmetry unless such an order lowers it. All this is at 0 K, for perfectly ordered crystals, without zero-point energy, spin–orbit coupling or a Hubbard U."}, "notes": ["Ce's 4f electrons are in the valence. Functionals often place such levels poorly, and we haven't tested PBE+D3 on them."], "structure": {"cell": {"a": 8.861, "b": 9.904, "c": 14.173, "alpha": 82.05, "beta": 87.05, "gamma": 89.63}, "sites": [["Ce", "2i", 0.0213, 0.2683, 0.4595], ["Ce", "2i", 0.0819, 0.5796, 0.1663], ["Ce", "2i", 0.1053, 0.8852, 0.8173], ["Ce", "2i", 0.3267, 0.9156, 0.3411], ["Ce", "2i", 0.3733, 0.569, 0.6743], ["Ce", "2i", 0.4471, 0.2394, 0], ["Si", "2i", 0.2297, 0.9374, 0.0979], ["Si", "2i", 0.2508, 0.0029, 0.5845], ["Si", "2i", 0.252, 0.56, 0.9216], ["Si", "2i", 0.2722, 0.5591, 0.3941], ["S", "2i", 0.0045, 0.8706, 0.1116], ["S", "2i", 0.0115, 0.9961, 0.622], ["S", "2i", 0.0382, 0.6474, 0.9513], ["S", "2i", 0.072, 0.6465, 0.7215], ["S", "2i", 0.1003, 0.7017, 0.3451], ["S", "2i", 0.1835, 0.4804, 0.534], ["S", "2i", 0.2457, 0.1163, 0.1672], ["S", "2i", 0.259, 0.3835, 0.8486], ["S", "2i", 0.2967, 0.8092, 0.5404], ["S", "2i", 0.2954, 0.4093, 0.3019], ["S", "2i", 0.3132, 0.1383, 0.4611], ["S", "2i", 0.3229, 0.981, 0.9549], ["S", "2i", 0.3414, 0.5015, 0.0575], ["S", "2i", 0.3559, 0.034, 0.7093], ["S", "2i", 0.3666, 0.7809, 0.1683], ["S", "2i", 0.3873, 0.7147, 0.8371], ["S", "2i", 0.483, 0.6561, 0.3966]], "relaxed_in": "PBE+D3", "starting_structure": "a measured one from the Crystallography Open Database", "before_relaxation": {"space_group": "P-1", "cell": {"a": 8.958, "b": 10.002, "c": 14.265, "alpha": 82.19, "beta": 86.89, "gamma": 89.51}, "sites": [["Ce", "2i", 0.0225, 0.2687, 0.4591], ["Ce", "2i", 0.0816, 0.5789, 0.1666], ["Ce", "2i", 0.1061, 0.8846, 0.8183], ["Ce", "2i", 0.3303, 0.9135, 0.3421], ["Ce", "2i", 0.372, 0.569, 0.6733], ["Ce", "2i", 0.4467, 0.2395, 0.0006], ["Si", "2i", 0.2311, 0.9382, 0.0987], ["Si", "2i", 0.25, 0, 0.5846], ["Si", "2i", 0.2513, 0.559, 0.9227], ["Si", "2i", 0.2735, 0.5567, 0.3949], ["S", "2i", 0.0097, 0.8719, 0.1133], ["S", "2i", 0.0137, 0.9964, 0.6229], ["S", "2i", 0.0422, 0.6473, 0.9524], ["S", "2i", 0.0718, 0.6453, 0.721], ["S", "2i", 0.1059, 0.7, 0.346], ["S", "2i", 0.1841, 0.4821, 0.5327], ["S", "2i", 0.2477, 0.1134, 0.1681], ["S", "2i", 0.2585, 0.3851, 0.8502], ["S", "2i", 0.2946, 0.8095, 0.5402], ["S", "2i", 0.2972, 0.4107, 0.3047], ["S", "2i", 0.3117, 0.1351, 0.4627], ["S", "2i", 0.3215, 0.9808, 0.9572], ["S", "2i", 0.3407, 0.5015, 0.0567], ["S", "2i", 0.3555, 0.0297, 0.7074], ["S", "2i", 0.3674, 0.7844, 0.1666], ["S", "2i", 0.3855, 0.7114, 0.8395], ["S", "2i", 0.4818, 0.652, 0.3981]]}}, "values": {"volume_Å3_per_atom": 22.78, "density_g_per_cm3": 4.04, "formation_energy_eV_per_atom": -1.476, "band_gap_eV": 0.12, "least_direct_gap_eV": 0.12, "magnetic_order": "ferrimagnetic", "net_spin_moment_μB_per_formula_unit": 3.99, "largest_atomic_spin_moment_μB": 1.0}, "measured": ["Measured at an unlisted temperature: a = 8.958 Å, b = 10.002 Å, c = 14.265 Å, α = 82.19°, β = 86.89° and γ = 89.51° (Gauthier et al., Chemistry of Materials 15, 828, 2003; COD 4002576). The relaxed volume is 2.7% smaller. In the measured cell, the relaxed fractional coordinates put every atom within 0.06 Å of its measured place."], "notes_on_the_results": {"notes": ["Relaxed Ce₆Si₄S₁₇: space group P-1, 54 atoms in the primitive cell, 22.78 Å³ per atom, 4.04 g/cm³", "Neighbours: Ce1 and Ce2 have 9 S at 2.76 to 3.39 Å. Ce3, Ce4 and Ce6 have 8 S at 2.86 to 3.18 Å. Ce5 has 7 S at 2.84 to 3.00 Å [1 more S at 3.98 Å]. Si1, Si2, Si3 and Si4 have 4 S at 2.10 to 2.16 Å [SiS₄ tetrahedron, angles 102 to 118°]. S1, S11, S14 and S17 have 1 Si at 2.10 to 2.11 Å and 2 Ce at 2.84 to 2.96 Å. S2 has 1 Si at 2.16 Å and 4 Ce at 2.99 to 3.29 Å. S3, S5, S6, S7, S8, S9, S12, S13, S15 and S16 have 1 Si at 2.12 to 2.15 Å and 3 Ce at 2.86 to 3.23 Å. S4 has 4 Ce at 2.76 to 2.91 Å. S10 has 1 Si at 2.11 Å and 3 Ce (1 at 2.98, 1 at 3.09 and 1 at 3.39 Å). The shortest Ce–Si distance is 3.52 Å.", "Formation energy: −1.476 eV per atom, from fcc Ce (space group Fm-3m), Si (space group Fd-3m) and orthorhombic S₈ (space group Fddd).", "Magnetism: undecided, since the lowest states are too close to rank with confidence. One has a net moment of 6.0 μB per formula unit, and the results here are for another, which is ferrimagnetic, with a net moment of 3.99 μB per formula unit (μ₀M = 0.076 T). Spins are parallel out to 4.26 Å, and opposed in all of the Ce1–Ce4 pairs at 4.31 Å and in none of the Ce3–Ce5 pairs at 4.55 Å. The pairs that S bridges at over 140° are Ce–S–Ce at 5.47 to 5.66 Å (141 to 153°), all opposed; Ce–S–Ce at 5.54 Å (145 to 147°), half opposed; and Ce–S–Ce at 5.58 to 5.97 Å (144 to 151°), all parallel. The moments within atomic spheres, whose radii are about 0.4 of each atom's shortest bond and so grow with it, are Ce1 0.92, Ce2 0.97, Ce3 0.97, Ce4 −0.97, Ce5 0.98, Ce6 1.00 μB.", "This is the lowest state found from 47 collinear starts. On the structure relaxed from parallel spins, rougher runs with fewer k-points give the states these energies in meV per Ce, by the share of pairs that are opposed: parallel, −1.3; half of Ce1–Ce5 at 4.26 Å, none of Ce1–Ce4 at 4.31 Å, half of Ce3–Ce5 at 4.55 Å, none of Ce1–Ce1 at 4.89 Å, half of Ce4–Ce5 at 5.47 Å, half at 5.50 Å and none of Ce4–Ce6 at 5.55 Å, −0.8; all of Ce1–Ce5 at 4.26 Å, none of Ce1–Ce4 at 4.31 Å, none of Ce3–Ce5 at 4.55 Å, all of Ce1–Ce1 at 4.89 Å, all of Ce4–Ce5 at 5.47 Å, none at 5.50 Å and none of Ce4–Ce6 at 5.55 Å, −0.4; this order (none of Ce1–Ce5 at 4.26 Å, all of Ce1–Ce4 at 4.31 Å, none of Ce3–Ce5 at 4.55 Å, none of Ce1–Ce1 at 4.89 Å, all of Ce4–Ce5 at 5.47 Å, all at 5.50 Å and all of Ce4–Ce6 at 5.55 Å), 0. With the full k-points, and relaxed only where that promised a gain, this state lies 0.1 meV per Ce below parallel spins. The list leaves out further states, from −0.4 up.", "Band gap (PBE+D3): 0.12 eV, direct, at Γ. Both edges belong to the majority spin. The valence bands are as high at the zone-boundary point k = (0.5, 0, 0), to within 0.01 eV. Here k is in the reciprocal axes of the conventional cell."]}, "run_times": {"this_calculation": ["The learned potential PET-MAD, first guess at the structure, which DFT may not use (54 atoms): 14 s on 4 vCPUs (Intel Xeon).", "PBE+D3 single point, 29 runs (54 atoms): from 14 s (12 k-points, light settings) to 39 min (12 k-points, spin-polarised, light settings) on 16 vCPUs, summing to 10 h.", "PBE+D3 single point, 31 runs (spin-polarised): from 40 min (54 atoms, 40 k-points) to 8.0 h (108 atoms, 9 k-points, light settings) on 32 vCPUs, summing to 69 h.", "PBE+D3 relaxation, with its SCF unconverged (54 atoms, 18 k-points, spin-polarised): 11 min on 16 vCPUs (Intel Xeon).", "PBE+D3 relaxation (54 atoms, 18 k-points, spin-polarised, 8 steps): 86 min on 32 vCPUs (Intel Xeon).", "PBE+D3 single point, with its SCF unconverged, 34 runs (spin-polarised): from 2.5 min (54 atoms, 12 k-points, light settings) to 2.2 h (108 atoms, 20 k-points) on 16 vCPUs, summing to 11 h.", "PBE+D3 single point with band energies, with its SCF unconverged, 4 runs (54 atoms, 40 k-points, spin-polarised): from 20 min (bands at 22 k-points) to 39 min (bands at 81 k-points) on 16 vCPUs (Intel Xeon), summing to 2.0 h.", "PBE+D3 single point with band energies, 2 runs (54 atoms, 40 k-points, spin-polarised): 46 min (bands at 81 k-points) and 64 min (bands at 22 k-points) on 32 vCPUs.", "s-dftd3, D3 dispersion energies at several volumes (54 atoms): 2 s on 4 vCPUs (AMD EPYC).", "Together these used 2691 vCPU-hours."]}}